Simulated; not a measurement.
{"formula": "AgGaO2", "space_group": "Pna2_1", "property": "Raman spectrum", "method": {"name": "harmonic modes at Γ, from force constants, Born charges and Raman tensors by perturbation theory in r²SCAN, with Placzek's formula for a powder's areas at 532 nm and 300 K, off resonance", "program": "The DFT code, with our own scripts for the modes, their symmetries and their areas", "known_error": "In our tests on 40 insulators, half of 110 measured Raman lines were met within 1.4%, and nine in ten within 7%; the line of largest area was the one that is measured strongest in 8 of 10 crystals (whose spectra we took from memory), and no efficiency was set against a measured one."}, "notes": ["Strongest means of largest area. Widths aren't calculated, and a narrow line may stand taller.", "Only a few kinds of bond are examined in naming a mode's motion, so it may also stretch others.", "Polar modes are given at their transverse frequencies, with only the Raman area that is scattered within about 15 cm⁻¹ of those. Their longitudinal and oblique waves scatter at other frequencies, and are left out of the lines, the total and the shares.", "Stability away from Γ wasn't calculated.", "The remaining notes are on the crystal's structure and ground state.", "A real form can lie above another if it is made at high pressure or temperature. DFT can also misrank two forms, as r²SCAN puts rutile above anatase, and hcp Co above bcc.", "r²SCAN puts Cu's and Ag's filled d levels too high, so such a compound's gap is typically 0.8 to 1.5 eV too narrow, and can close."], "caution": "Some of these results are doubtful; see the notes after them.", "values": {"lines_allowed_by_symmetry": 45, "strongest_line_cm-1": 450, "strongest_line_percent_of_area": 29, "strongest_line_efficiency_1e-9_per_cm_per_sr": 600, "total_efficiency_1e-9_per_cm_per_sr": 2100, "lines": [{"frequency_cm-1": 40, "symmetry": "A2", "area_percent_of_strongest": null, "kinetic_energy_and_motion": "Ag 85%"}, {"frequency_cm-1": 40, "symmetry": "A1", "area_percent_of_strongest": null, "kinetic_energy_and_motion": "Ag 79%"}, {"frequency_cm-1": 53, "symmetry": "B2", "area_percent_of_strongest": "<1", "kinetic_energy_and_motion": "Ag 94%"}, {"frequency_cm-1": 53, "symmetry": "B1", "area_percent_of_strongest": "<1", "kinetic_energy_and_motion": "Ag 78%"}, {"frequency_cm-1": 53, "symmetry": "A2", "area_percent_of_strongest": 1, "kinetic_energy_and_motion": "Ag 81%"}, {"frequency_cm-1": 54, "symmetry": "A1", "area_percent_of_strongest": 26, "kinetic_energy_and_motion": "Ag 96%"}, {"frequency_cm-1": 62, "symmetry": "B1", "area_percent_of_strongest": "<1", "kinetic_energy_and_motion": "Ag 90%"}, {"frequency_cm-1": 71, "symmetry": "B2", "area_percent_of_strongest": "<1", "kinetic_energy_and_motion": "Ag 97%"}, {"frequency_cm-1": 72, "symmetry": "A2", "area_percent_of_strongest": "<1", "kinetic_energy_and_motion": "Ag 97%"}, {"frequency_cm-1": 88, "symmetry": "B1", "area_percent_of_strongest": 3, "kinetic_energy_and_motion": "Ag 49%, Ga 37%"}, {"frequency_cm-1": 102, "symmetry": "A1", "area_percent_of_strongest": 31, "kinetic_energy_and_motion": "Ga 50%, Ag 36%"}, {"frequency_cm-1": 122, "symmetry": "A2", "area_percent_of_strongest": "<1", "kinetic_energy_and_motion": "Ga 76%"}, {"frequency_cm-1": 128, "symmetry": "B2", "area_percent_of_strongest": 1, "kinetic_energy_and_motion": "Ga 48%, Ag 43%"}, {"frequency_cm-1": 128, "symmetry": "A1", "area_percent_of_strongest": 4, "kinetic_energy_and_motion": "Ga 65%, Ag 23%"}, {"frequency_cm-1": 187, "symmetry": "A2", "area_percent_of_strongest": "<1", "kinetic_energy_and_motion": "Ga 51%, O 39%"}, {"frequency_cm-1": 189, "symmetry": "B1", "area_percent_of_strongest": 1, "kinetic_energy_and_motion": "Ga 59%, O 22%, Ag 19%"}, {"frequency_cm-1": 209, "symmetry": "B2", "area_percent_of_strongest": 1, "kinetic_energy_and_motion": "O 53%, Ga 39%"}, {"frequency_cm-1": 210, "symmetry": "A2", "area_percent_of_strongest": "<1", "kinetic_energy_and_motion": "O 65%, Ga 21%"}, {"frequency_cm-1": 212, "symmetry": "A1", "area_percent_of_strongest": 44, "kinetic_energy_and_motion": "O 90%"}, {"frequency_cm-1": 234, "symmetry": "B1", "area_percent_of_strongest": 2, "kinetic_energy_and_motion": "O 55%, Ga 41%"}, {"frequency_cm-1": 242, "symmetry": "B1", "area_percent_of_strongest": 2, "kinetic_energy_and_motion": "O 69%, Ga 23%"}, {"frequency_cm-1": 243, "symmetry": "A1", "area_percent_of_strongest": 3, "kinetic_energy_and_motion": "Ga 64%, O 27%"}, {"frequency_cm-1": 253, "symmetry": "B2", "area_percent_of_strongest": "<1", "kinetic_energy_and_motion": "Ga 77%, O 20%"}, {"frequency_cm-1": 264, "symmetry": "A1", "area_percent_of_strongest": 4, "kinetic_energy_and_motion": "O 82%"}, {"frequency_cm-1": 266, "symmetry": "A2", "area_percent_of_strongest": "<1", "kinetic_energy_and_motion": "Ga 74%, O 23%"}, {"frequency_cm-1": 277, "symmetry": "B2", "area_percent_of_strongest": 2, "kinetic_energy_and_motion": "O 95%"}, {"frequency_cm-1": 291, "symmetry": "A2", "area_percent_of_strongest": "<1", "kinetic_energy_and_motion": "O 95%"}, {"frequency_cm-1": 303, "symmetry": "B1", "area_percent_of_strongest": 2, "kinetic_energy_and_motion": "O 67%, Ga 33%"}, {"frequency_cm-1": 305, "symmetry": "B2", "area_percent_of_strongest": "<1", "kinetic_energy_and_motion": "O 61%, Ga 38%"}, {"frequency_cm-1": 405, "symmetry": "A2", "area_percent_of_strongest": "<1", "kinetic_energy_and_motion": "O 82%, Ga 17%"}, {"frequency_cm-1": 426, "symmetry": "B1", "area_percent_of_strongest": 10, "kinetic_energy_and_motion": "O 82%, Ga 18%"}, {"frequency_cm-1": 433, "symmetry": "A1", "area_percent_of_strongest": 85, "kinetic_energy_and_motion": "O 83%, Ga 17%"}, {"frequency_cm-1": 450, "symmetry": "A1", "area_percent_of_strongest": 100, "kinetic_energy_and_motion": "O 86%"}, {"frequency_cm-1": 454, "symmetry": "B2", "area_percent_of_strongest": 15, "kinetic_energy_and_motion": "O 74%, Ga 26%; stretches Ga–O"}, {"frequency_cm-1": 464, "symmetry": "B2", "area_percent_of_strongest": 1, "kinetic_energy_and_motion": "O 78%, Ga 22%; stretches Ga–O"}, {"frequency_cm-1": 498, "symmetry": "A2", "area_percent_of_strongest": "<1", "kinetic_energy_and_motion": "O 80%, Ga 20%; stretches Ga–O"}, {"frequency_cm-1": 498, "symmetry": "B1", "area_percent_of_strongest": "<1", "kinetic_energy_and_motion": "O 79%, Ga 21%"}, {"frequency_cm-1": 675, "symmetry": "A1", "area_percent_of_strongest": 3, "kinetic_energy_and_motion": "O 89%; stretches Ga–O"}, {"frequency_cm-1": 679, "symmetry": "B1", "area_percent_of_strongest": "<1", "kinetic_energy_and_motion": "O 89%; stretches Ga–O"}, {"frequency_cm-1": 686, "symmetry": "B2", "area_percent_of_strongest": "<1", "kinetic_energy_and_motion": "O 90%; stretches Ga–O"}, {"frequency_cm-1": 701, "symmetry": "A2", "area_percent_of_strongest": "<1", "kinetic_energy_and_motion": "O 89%; stretches Ga–O"}, {"frequency_cm-1": 705, "symmetry": "A1", "area_percent_of_strongest": "<1", "kinetic_energy_and_motion": "O 89%; stretches Ga–O"}, {"frequency_cm-1": 737, "symmetry": "A2", "area_percent_of_strongest": "<1", "kinetic_energy_and_motion": "O 94%; stretches Ga–O"}, {"frequency_cm-1": 756, "symmetry": "B1", "area_percent_of_strongest": "<1", "kinetic_energy_and_motion": "O 94%; stretches Ga–O"}, {"frequency_cm-1": 761, "symmetry": "B2", "area_percent_of_strongest": "<1", "kinetic_energy_and_motion": "O 100%; stretches Ga–O"}], "optical_modes_by_where_symmetry_allows_them": {"Raman": "12A2", "Raman and infrared": "11A1 + 11B1 + 11B2"}, "mean_electronic_permittivity": 4.77}, "structure": {"cell": {"a": 5.531, "b": 7.161, "c": 5.504}, "sites": [["Ag", "4a", 0.0479, 0.1292, 0], ["Ga", "4a", 0.0624, 0.6243, 0.0035], ["O", "4a", 0.0395, 0.5814, 0.3327], ["O", "4a", 0.1173, 0.1669, 0.4267]], "relaxed_in": "r²SCAN", "starting_structure": "a measured one from the Crystallography Open Database"}, "ground_state": {"method": "r²SCAN", "program": "dft", "energy_above_hull_meV_per_atom": 89, "magnetic_order": "none"}, "notes_on_the_results": {"notes": ["Its lines under 50 cm⁻¹ aren't counted among the strongest, in the shares or in the efficiencies. They lie close to the laser's own line, and their areas go nearly as the inverse square of an unsure frequency. As calculated, and in percent of the strongest line above 50 cm⁻¹, those areas are 5 at 40 and 5 at 40 cm⁻¹.", "The line at 433 cm⁻¹ is 85% as strong as the strongest, so a small error could make them change places.", "In the vibration at 450 cm⁻¹, with the largest move of an atom taken as 0.1 Å, the first-order changes of length include −0.01 to +0.07 Å for Ga–O (1.84 to 1.85 Å long) and −0.07 to −0.01 Å for Ag–O (2.32 to 2.48 Å long, and changing most at 2.34).", "For the three strongest lines above 50 cm⁻¹, the sites with at least 15% of the kinetic energy are: O2 (84%) in the A1 line at 450 cm⁻¹; O1 (82%) and Ga (17%) in the A1 line at 433 cm⁻¹; O1 (87%) in the A1 line at 212 cm⁻¹. An element's sites are numbered in the structure's order.", "With a least direct gap of only 0.80 eV in r²SCAN, the Raman strengths are rough, and in our test a gap of 1.2 eV gave ZnO the wrong strongest line. They grow fast as a gap narrows, so any error in the gap shows in them, and a laser of 2.33 eV that is near the real gap, or above it, gives other strengths, by resonance.", "The remaining notes are on the crystal's structure and ground state.", "The crystal lies 89 meV per atom above another structure of this formula, one from the Materials Project in space group P6_3/mmc."]}, "run_times": {"this_property": ["r²SCAN DFPT Γ-point phonons, permittivity and Born charges with their ground state (16 atoms, 96 k-points, 567-point k-mesh for the density and further k-points of its own for the field's response): 13 s on one H100 GPU.", "r²SCAN DFPT Raman tensors and χ⁽²⁾ with their ground state (16 atoms, 4×4×4 k-mesh, 567-point k-mesh for the density and further k-points of its own for the field's response): 22 min on 16 vCPUs (AMD EPYC).", "Together these used 5.9 vCPU-hours and 13 s of an H100."]}}